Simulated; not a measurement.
{"formula": "Sc4CoRh2Zn", "space_group": "R-3m", "property": "magnetic moments under pressure", "method": {"name": "r²SCAN, from cells of slightly less and more volume with the shape and atoms relaxed, at 0 K", "program": "dft", "known_error": "In our tests of r²SCAN on three strongly magnetic metals, the net moment's fall with pressure was within 12% of the measured one in two of them, but three times too small in YFe₂, and in 29 crystals whose d ln m/d ln V was 1 or more, another meta-GGA found no magnetic order in half, and typically differed by a factor of two in the rest."}, "notes": ["The remaining notes are on the crystal's structure and ground state.", "r²SCAN puts the magnetic metals Cr, Fe and Co too low in energy beside many of their compounds, so one that has been made can seem unstable, most of all where that element is among its competing phases.", "r²SCAN can give a metal moments that are too large, or that the real one lacks, and can choose the wrong order."], "structure": {"cell": {"a": 4.559, "c": 22.402}, "sites": [["Sc", "6c", 0, 0, 0.1213], ["Sc", "6c", 0, 0, 0.3721], ["Co", "3a", 0, 0, 0], ["Rh", "6c", 0, 0, 0.2496], ["Zn", "3b", 0, 0, 0.5]], "relaxed_in": "r²SCAN", "starting_structure": "a calculated one from the Alexandria database"}, "values": {"log_moment_slope_with_log_volume": 1.87, "hydrostatic_bulk_modulus_GPa": 116}, "ground_state": {"method": "r²SCAN", "program": "dft", "energy_above_hull_meV_per_atom": 43, "magnetic_order": "antiferromagnetic"}, "notes_on_the_results": {"notes": ["With 2% less and more volume (steps of 0.02 in ln V), and the shape and atoms relaxed, in the same magnetic order, the pressure changes by +2.41 and −2.22 GPa, which is a bulk modulus of 116 GPa. Each 1% of volume changes a by 0.33% and c by 0.34%.", "The integral of the spin density's size, which is 0.31 μB per atom, changes by −3.86% when squeezed and by +3.60% when stretched, so d ln m/d ln V is 1.87."]}, "run_times": {"this_property": ["r²SCAN relaxation in a fixed cell, 7 runs (16 atoms, 384 k-points, spin-polarised): from 59 s (2 steps) to 1.9 min (3 steps) on 16 vCPUs (Intel Xeon), summing to 11 min."]}}